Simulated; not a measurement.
{"material": "amorphous Ta₅₄Si₃₀Al₈La₈ oxide", "family": "amorphous high-κ oxides", "design": {"base": "Ta", "second": "Si", "second_percent": 30, "third": "Al", "third_percent": 8, "fourth": "La", "fourth_percent": 8, "nitrogen": 0}, "nominal_atomic_percent": {"Al": 2.51, "La": 2.51, "O": 68.65, "Si": 9.4, "Ta": 16.93}, "method": "One cell of this glass, which learned potentials quenched from the melt and DFT then relaxed. One cell's values scatter about the glass's. Springs kept the hot anions from pairing. So fast a quench leaves more disorder than a real glass has, and the composition may really crystallise or unmix. VASP then calculated the cells in r²SCAN+rVV10 at one k-point, without spin. A learned potential proposes how the ions follow a strain or a field, and directions in which it slides are pinned. That can leave one cell's modulus a fifth too high. The moduli are Voigt's averages, an upper bound. Neighbours are counted within 1.32 times the cation's usual distance to its three nearest anions, and their means are over the cations. The mean bond length averages each kind of bond's median. The formation energy is from the elements' crystals and molecules, with no correction. The electrons' responses are plain r²SCAN's. The spectrum is of independent electrons on a finer mesh, with the empty bands raised by HSE06's shift. Tauc's line is fitted where α is 30,000 to 200,000 per cm, and no gap is given where it ends well below the cells' lowest transitions. The index is at 633 nm, from ε∞ in a finite field, with that spectrum's dispersion.", "check_against_measurements": {"summary": "Against measurements on dense films and bulk glasses of oxides and oxynitrides, this method's mean error, and its root-mean-square error in a change, were: density 1% low and 5% (45 cases); Young's modulus 18% low and 21% (29 cases); index 1% high and 3% (34 cases); dielectric constant κ 3% low and 37% (76 cases); Tauc gap 13% low and 23% (31 cases, and 1 with no value). Over amorphous materials of all sorts, they were 1% high and 2% for 50 bond lengths, and 1% high and 13% for 53 coordination numbers. No formation energy or thermal conductivity was compared.", "properties": {"density": {"bar": "met", "least_change_taken_as_resolved": "12%"}, "Young's modulus": {"bar": "missed, with an error in a change of 21% (23% among films), against a bar of 11% and 64% for predicting no change", "least_change_taken_as_resolved": "26%"}, "refractive index": {"bar": "missed, with an error in a change of 4.1% among films, against a bar of 3.5% and 19% for predicting no change", "least_change_taken_as_resolved": "7%"}, "dielectric constant κ": {"bar": "missed, with an error in a change of 37% (45% among films), against a bar of 15% and 90% for predicting no change", "least_change_taken_as_resolved": "57%"}, "Tauc gap": {"bar": "missed, with an error in a change of 23%, against a bar of 9% and 39% for predicting no change", "least_change_taken_as_resolved": "26%"}, "mean bond length": {"bar": "missed, with an error in a change of 2.7% among films, against a bar of 2% and 22% for predicting no change", "least_change_taken_as_resolved": "4%"}, "mean coordination number": {"bar": "missed, with an error in a change of 13% (15% among films), against a bar of 10% and 69% for predicting no change", "least_change_taken_as_resolved": "17%"}}}, "atoms_in_the_cell": {"Al": 2, "La": 3, "O": 68, "Si": 9, "Ta": 17}, "density_g_per_cm3": 5.613, "youngs_modulus_gpa": 75.005, "mean_coordination": 5.258, "mean_bond_length_angstrom": 1.961, "formation_energy_ev_per_atom": -3.095, "static_dielectric_constant": 12.872, "refractive_index": 1.865, "tauc_gap_ev": 5.1, "bulk_modulus_gpa": 45.442, "shear_modulus_gpa": 30.617, "electronic_dielectric_constant": 3.371, "hse06_gap_between_levels_at_gamma_ev": 4.881, "failures": [], "structure_from_the_learned_potential": {"cubic_cell_side_angstrom": 11.371, "positions_angstrom": {"Al": [[2.605, 5.305, 10.644], [4.456, 8.943, 6.326]], "La": [[9.658, 7.172, 6.033], [1.561, 2.556, 7.291], [9.271, 8.644, 1.164]], "O": [[10.412, 9.526, 7.833], [8.024, 7.537, 4.244], [1.218, 2.269, 2.198], [6.841, 5.263, 9.705], [9.276, 5.119, 4.503], [3.069, 2.396, 0.271], [11.109, 3.9, 9.28], [9.458, 0.468, 9.18], [2.682, 8.968, 7.182], [1.41, 4.953, 2.762], [9.249, 5.301, 7.8], [5.056, 10.168, 7.514], [4.006, 9.026, 9.717], [6.761, 5.004, 3.977], [6.226, 1.41, 7.297], [3.887, 0.6, 3.643], [2.785, 3.945, 9.49], [7.871, 3.157, 9.07], [7.308, 6.28, 6.563], [1.041, 4.378, 0.122], [0.245, 9.39, 5.446], [8.693, 0.675, 6.542], [11.208, 9.12, 2.211], [8.336, 9.34, 6.278], [10.21, 6.162, 2.06], [3.247, 3.825, 6.034], [5.337, 0.195, 9.687], [1.178, 8.692, 8.965], [10.724, 2.245, 11.242], [11.191, 6.551, 8.486], [5.946, 8.527, 5.255], [11.019, 0.693, 3.619], [5.133, 2.832, 10.046], [4.554, 7.449, 7.433], [1.729, 6.793, 10.233], [5.476, 4.649, 7.548], [0.205, 4.386, 6.85], [1.032, 0.147, 7.377], [7.72, 1.996, 0.083], [6.882, 9.305, 2.609], [8.104, 2.617, 4.1], [9.368, 10.967, 0.553], [9.321, 9.885, 3.821], [10.579, 7.924, 10.762], [7.702, 3.408, 6.47], [0.101, 6.588, 4.768], [3.692, 9.705, 4.978], [9.688, 4.658, 11.288], [4.184, 6.367, 10.065], [1.838, 10.41, 3.353], [4.233, 9.694, 2.356], [3.577, 1.184, 6.434], [5.969, 9.952, 0.31], [7.477, 10.037, 8.868], [1.661, 1.998, 4.824], [6.903, 11.322, 4.742], [2.537, 6.044, 7.77], [5.375, 7.569, 1.224], [10.986, 3.369, 3.942], [8.488, 4.235, 2.137], [3.201, 1.507, 8.968], [3.407, 5.057, 0.8], [6.145, 4.646, 0.585], [5.559, 2.377, 4.988], [3.651, 3.34, 3.15], [7.975, 6.57, 0.718], [6.49, 7.883, 10.102], [4.583, 6.191, 5.123]], "Si": [[3.442, 10.401, 3.593], [0.308, 7.499, 9.74], [0.528, 2.073, 3.632], [5.564, 9.13, 1.663], [9.013, 5.436, 1.184], [3.494, 2.625, 10.12], [8.165, 4.2, 3.731], [10.829, 4.988, 8.101], [11.032, 3.82, 10.906]], "Ta": [[7.56, 9.595, 4.443], [8.827, 10.596, 7.716], [0.887, 9.762, 7.207], [5.84, 6.443, 11.102], [5.783, 9.733, 9.811], [3.071, 7.687, 8.748], [11.123, 5.276, 3.557], [4.707, 0.615, 7.881], [6.488, 6.616, 4.963], [7.273, 1.722, 5.567], [2.496, 3.679, 1.705], [3.732, 2.166, 4.656], [6.742, 3.458, 10.64], [11.355, 10.189, 3.663], [7.442, 4.58, 7.861], [9.284, 1.068, 10.919], [3.994, 5.403, 6.736]]}}, "structure_relaxed_by_dft": {"cubic_cell_side_angstrom": 11.308, "positions_angstrom": {"Al": [[2.565, 5.278, 10.548], [4.415, 8.902, 6.259]], "La": [[9.598, 7.161, 6.058], [1.538, 2.554, 7.27], [9.171, 8.588, 1.199]], "O": [[10.345, 9.391, 7.771], [7.999, 7.493, 4.223], [1.326, 2.319, 2.18], [6.72, 5.184, 9.711], [9.262, 5.109, 4.492], [3.149, 2.45, 0.308], [11.103, 3.904, 9.223], [9.393, 0.409, 9.171], [2.65, 8.938, 7.11], [1.468, 5.021, 2.742], [9.164, 5.294, 7.819], [5.022, 10.097, 7.473], [3.932, 8.965, 9.671], [6.753, 4.941, 3.953], [6.246, 1.349, 7.309], [3.901, 0.64, 3.627], [2.759, 3.896, 9.405], [7.875, 3.156, 9.079], [7.255, 6.246, 6.537], [1.096, 4.379, 0.129], [0.233, 9.405, 5.375], [8.715, 0.666, 6.508], [11.16, 9.015, 2.178], [8.287, 9.299, 6.224], [10.162, 6.16, 2.055], [3.192, 3.815, 5.975], [5.331, 0.127, 9.677], [1.151, 8.671, 8.901], [10.707, 2.251, 11.202], [11.116, 6.543, 8.384], [5.912, 8.477, 5.222], [10.948, 0.737, 3.502], [5.115, 2.747, 9.878], [4.493, 7.404, 7.353], [1.663, 6.762, 10.156], [5.404, 4.613, 7.501], [0.133, 4.352, 6.761], [0.962, 0.188, 7.355], [7.661, 1.893, 0.123], [6.809, 9.213, 2.597], [8.127, 2.584, 4.118], [9.396, 10.904, 0.634], [9.253, 9.86, 3.742], [10.44, 7.891, 10.67], [7.681, 3.391, 6.493], [0.112, 6.625, 4.783], [3.663, 9.651, 4.899], [9.683, 4.677, 11.216], [4.08, 6.303, 9.917], [1.825, 10.425, 3.273], [4.189, 9.7, 2.272], [3.585, 1.223, 6.44], [6.004, 9.835, 0.284], [7.453, 9.853, 8.796], [1.659, 1.973, 4.797], [6.843, 11.271, 4.725], [2.451, 6.016, 7.677], [5.256, 7.491, 1.251], [10.962, 3.396, 3.856], [8.494, 4.176, 2.124], [3.13, 1.418, 8.98], [3.503, 5.126, 0.729], [6.087, 4.512, 0.643], [5.561, 2.398, 5.017], [3.715, 3.416, 3.173], [7.881, 6.503, 0.759], [6.325, 7.726, 10.09], [4.543, 6.155, 5.047]], "Si": [[3.419, 10.391, 3.53], [0.253, 7.487, 9.664], [0.559, 2.084, 3.579], [5.509, 9.063, 1.629], [8.971, 5.408, 1.184], [3.479, 2.588, 10.061], [8.172, 4.158, 3.723], [10.749, 4.968, 8.04], [11.015, 3.816, 10.854]], "Ta": [[7.507, 9.55, 4.41], [8.804, 10.52, 7.69], [0.874, 9.732, 7.141], [5.64, 6.28, 11.114], [5.758, 9.575, 9.722], [2.997, 7.648, 8.686], [11.099, 5.312, 3.558], [4.693, 0.602, 7.904], [6.454, 6.564, 4.909], [7.268, 1.703, 5.578], [2.572, 3.748, 1.729], [3.734, 2.192, 4.667], [6.696, 3.35, 10.61], [11.285, 10.158, 3.581], [7.355, 4.58, 7.856], [9.268, 1.047, 10.912], [3.942, 5.404, 6.671]]}}, "run_times": ["melt and quench on the learned potential PET-MAD-S 1.6, 6 runs (99 to 102 atoms): 3,841 to 5,104 s each on 4 vCPUs (Intel Xeon).", "r²SCAN+rVV10 relaxation in VASP, 6 runs (99 to 102 atoms): 763 to 2,235 s each on 16 vCPUs (AMD EPYC, Intel Xeon).", "r²SCAN response to a field in VASP, 3 runs (99 to 102 atoms): 1,360 to 3,021 s each on 16 vCPUs (AMD EPYC, Intel Xeon).", "r²SCAN+rVV10 force constants in VASP, 3 runs (99 to 102 atoms): 641 to 1,106 s each on 16 vCPUs (AMD EPYC, Intel Xeon).", "r²SCAN+rVV10 elastic constants in VASP, 5 runs (99 to 102 atoms): 961 to 1,787 s each on 16 vCPUs (AMD EPYC, Intel Xeon).", "HSE06 levels in VASP, 3 runs (99 to 102 atoms): 242 to 360 s each on 16 vCPUs (AMD EPYC, Intel Xeon).", "r²SCAN optical spectrum in VASP, 3 runs (99 to 102 atoms): 671 to 1,093 s each on 16 vCPUs (AMD EPYC, Intel Xeon).", "r²SCAN response to a field in VASP (again, by damped steps, as the Born charges had missed their sum rule), 2 runs (99 to 102 atoms): 2,791 to 3,730 s each on 16 vCPUs (AMD EPYC)."]}